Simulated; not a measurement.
{"formula": "RbFe2Te3", "space_group": "Cmcm", "property": "altermagnetism and spin splitting", "method": {"name": "r²SCAN+rVV10", "program": "dft", "known_error": "Its classing of a given order agreed with a second analysis for all 137 antiferromagnets in our tests, so it is as sure as the calculated order and structure."}, "notes": ["The values leave out spin–orbit coupling.", "The remaining notes are on the crystal's structure and ground state.", "r²SCAN's large moments can open a gap in a chalcogenide or pnictide of Fe, Co or Ni that is really a metal, as FeSe is, though a real gap may also be over twice as wide.", "r²SCAN+rVV10 can choose the wrong magnetic order, or give one to a crystal that really has none."], "values": {"is_altermagnet": false, "largest_spin_moment_within_a_sphere_μB": 3.2, "best_other_order_less_best_altermagnet_meV_per_magnetic_atom": -7.0}, "structure": {"cell": {"a": 9.967, "b": 12.558, "c": 6.022}, "sites": [["Rb", "4c", 0, 0.1577, 0.25], ["Fe", "8e", 0.3636, 0, 0], ["Te", "4c", 0, 0.6305, 0.25], ["Te", "8g", 0.2223, 0.881, 0.25]], "relaxed_in": "r²SCAN+rVV10", "starting_structure": "a calculated one from the Materials Project"}, "ground_state": {"method": "r²SCAN+rVV10", "program": "dft", "energy_above_hull_meV_per_atom": 0, "magnetic_order": "antiferromagnetic"}, "notes_on_the_results": {"notes": ["In the calculated order, spins are parallel out to 2.72 Å, and opposed in all of the Fe–Fe pairs at 3.01 Å and in all at 4.06 Å. The real crystal's pattern can be another.", "It isn't an altermagnet, since a translation takes one spin's atoms to the other's, which makes the two spins' bands the same at every k-point. Of the orders that were searched, the best altermagnet lies 7 meV per Fe higher. The two oppose about the same shares of the near pairs of spins, so a list of orders by those shares may show them as one."]}}